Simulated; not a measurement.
{"formula": "NiTiO3", "space_group": "R-3", "property": "a magnetic insulator's quasiparticle gap, and each spin's band edges", "method": {"name": "spin-polarised G₀W₀, starting from the crystal as relaxed in r²SCAN+U (U = 2.4 eV on Ni and 1.4 eV on Ti)", "program": "VASP 6.6.1", "settings": {"start": "r²SCAN"}, "as_run": ["G₀W₀ from r²SCAN, by VASP, on its structure and magnetic order from r²SCAN+U, with the screening's full dependence on frequency and without spin–orbit coupling or phonons. The d orbitals of Ni are filled as in the ground state, but neither r²SCAN nor G₀W₀ has a U.", "The shifts are those of like states in self-consistent r²SCAN+U, at the edges' k-points and others near them in energy. That run has a U of 4 eV, starts from the collinear filling of the d orbitals, and tries no other."], "by_quantity": ["band gap, least direct gap: G₀W₀ from r²SCAN", "band gap: G₀W₀ from r²SCAN with spin–orbit coupling"], "spin_orbit_shift_from": {"band gap": "r²SCAN+U"}, "in_general": "One step of many-body perturbation theory corrects each spin's band edges, in the ground state's magnetic order. Multiplets and phonons are left out, as is spin–orbit coupling unless named. Against 15 magnets' measured, mostly optical gaps, G₀W₀ from r²SCAN missed by 0.35 eV on average. From HSE06 it was near for Mn²⁺, and otherwise 0.8–1.8 eV too wide. In one more, nearly gapless in r²SCAN, both were far too narrow. VASP calculates every self-energy. Our own scripts extrapolate its results in mesh and basis, carry the basis's effect from state to state by a fit, interpolate between k-points, and add spin–orbit shifts from r²SCAN+U, or else PBEsol+U.", "caveats": ["In our tests from r²SCAN on three crystals with straight Ni–O–Ni or Ni–F–Ni links, finding the basis's effect with parallel spins left the gap 0.2 to 0.35 eV too narrow.", "In tests on several magnets, a second GW code with other pseudopotentials gave gaps up to 0.6 eV wider or narrower, which the stated numerical error doesn't cover."]}, "notes": ["G₀W₀ from r²SCAN, by VASP, on its structure and magnetic order from r²SCAN+U, with the screening's full dependence on frequency and without spin–orbit coupling or phonons. The d orbitals of Ni are filled as in the ground state, but neither r²SCAN nor G₀W₀ has a U.", "In our tests from r²SCAN on three crystals with straight Ni–O–Ni or Ni–F–Ni links, finding the basis's effect with parallel spins left the gap 0.2 to 0.35 eV too narrow."], "caution": "Some of these results are doubtful; see the notes after them.", "values": {"band_gap_by_G₀W₀_from_r²SCAN_in_eV": 3.69, "least_direct_gap_within_one_spin_by_G₀W₀_from_r²SCAN_in_eV": 3.72, "splitting_of_the_conduction_edge_between_the_spins_by_G₀W₀_from_r²SCAN_in_eV": 0, "splitting_of_the_valence_edge_between_the_spins_by_G₀W₀_from_r²SCAN_in_eV": 0, "edges_in_opposite_spins_by_G₀W₀_from_r²SCAN": false, "band_gap_of_the_r²SCAN_run_from_which_G₀W₀_starts_in_eV": 2.41, "margin_from_the_conduction_edge_up_to_the_lowest_empty_d_level_by_G₀W₀_from_r²SCAN_in_eV": 0, "band_gap_by_G₀W₀_from_r²SCAN_with_spin–orbit_coupling_in_eV": 3.69, "splitting_of_the_conduction_edge_between_the_spins_by_G₀W₀_from_r²SCAN_with_spin–orbit_coupling_in_eV": 0, "margin_from_the_conduction_edge_up_to_the_lowest_empty_d_level_by_G₀W₀_from_r²SCAN_with_spin–orbit_coupling_in_eV": 0}, "structure": {"cell": {"a": 5.042, "c": 13.797}, "sites": [["Ni", "6c", 0, 0, 0.1496], ["Ti", "6c", 0, 0, 0.356], ["O", "18f", 0.0157, 0.7015, 0.2533]], "relaxed_in": "r²SCAN+U (U = 2.4 eV on Ni and 1.4 eV on Ti)", "starting_structure": "a measured one from the Crystallography Open Database"}, "notes_on_the_results": {"notes": ["Band gap by G₀W₀: 3.69 eV, indirect. The least direct gap is 3.72 eV. That is in the zone of the magnetic cell, which is twice as large as the crystal's primitive cell and folds its bands. Other k-points, in another valley or along a flat band, lie so near an edge in energy that whether the gap is direct is too close to tell.", "By their charge within the atoms' spheres, at the nearest k-points that were calculated, the states at the top are 69% Ni d and 22% O p, and those at the bottom 42% Ti d and 40% Ni d. In these runs r²SCAN's own gap is 2.41 eV, and these two states lie 2.45 eV apart in it. The electrons' permittivity ε∞, in the RPA on r²SCAN's orbitals, is 5.9 on the finest mesh. The quasiparticles' weights Z are 0.67 at the top and 0.69 at the bottom.", "Convergence: meshes of 8 and 16 k-points, with the screening and the empty bands cut off at 100 eV, put the two edge states 3.99 eV apart. Extrapolating the mesh changes that by +0.02 eV, and extrapolating the basis by −0.32 eV. These steps are numerical, and only their sum is G₀W₀'s gap. The basis's effect was found on a coarse mesh, in the chemical cell with parallel spins, with cutoffs of up to 400 eV, and carried to these states by a fit on their orbitals. The gap's numerical error is about ±0.19 eV, mostly from the basis.", "With spin–orbit coupling and the spins along c, the gap is 3.69 eV. The shifts are those of like states in self-consistent r²SCAN+U, at the edges' k-points and others near them in energy. That run has a U of 4 eV, starts from the collinear filling of the d orbitals, and tries no other."], "on_the_method": {"caveats": ["Its least direct gap is in the zone of its magnetic cell, which is larger than the crystal's primitive cell and folds its bands, so an indirect gap can appear direct.", "The gap's numerical error is about ±0.19 eV, mostly from the basis."], "uncertainty_of_the_calculation": {"band gap": "0.19 eV"}}}, "run_times": {"this_calculation": ["VASP, G₀W₀@r²SCAN quasiparticle energies with ground states in r²SCAN+U and r²SCAN, 4 runs (spin-polarised): from 99 s (10 atoms, 4 k-points, 272 bands, 100 eV screening cutoff) to 26 min (20 atoms, 16 k-points, 560 bands, 100 eV screening cutoff) on 16 vCPUs (AMD EPYC), summing to 51 min.", "VASP, G₀W₀@r²SCAN quasiparticle energies with ground states in r²SCAN+U and r²SCAN (10 atoms, 4 k-points, 1,888 bands, 400 eV screening cutoff, spin-polarised): 19 min on 32 vCPUs (AMD EPYC).", "VASP, r²SCAN+U band energies with and without spin–orbit coupling, including ground states in r²SCAN+U and r²SCAN (20 atoms, 4 k-points, spin-polarised): 18 min on 16 vCPUs (AMD EPYC).", "Together these used 29 vCPU-hours."]}}